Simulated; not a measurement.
{"formula": "C7H7Br", "space_group": "P2_1", "property": "refractive index and optical absorption", "method": {"name": "r²SCAN+rVV10 by independent particles, moved to HSE06's gap, without excitons, local fields, phonons or spin–orbit coupling", "program": "dft", "known_error": "In our tests on three crystals of molecules or rare-gas atoms the refractive index was 6 to 9% too high, partly because their relaxed cells are denser than the measured ones."}, "notes": ["Local fields, which are strong in a molecule or a molecular ion, would lower the index most along its bonds, and can halve the birefringence.", "The onsets rest on HSE06's gap, which is too narrow in such crystals, and leave out excitons, which lower a real edge and so take back much of that error, or reverse it. In our two tests, that gap lay 0.3 and 0.4 eV above the measured edge of absorption.", "Coordinates of k are in the reciprocal axes of the conventional cell.", "The remaining notes are on the crystal's structure and ground state.", "In a crystal of molecules, the gap in r²SCAN+rVV10 was typically 35 to 45% narrower than by G₀W₀ in our tests."], "structure": {"cell": {"a": 4.42, "b": 7.616, "c": 9.304, "beta": 95.1}, "sites": [["C", "2a", -0.0018, 0, 0.1764], ["C", "2a", 0.0285, 0.4705, 0.6778], ["C", "2a", 0.1369, 0.0729, 0.4254], ["C", "2a", 0.1891, 0.1313, 0.1336], ["C", "2a", 0.33, 0.2029, 0.3828], ["C", "2a", 0.3571, 0.2334, 0.2365], ["C", "2a", 0.4381, 0.8727, 0.8092], ["H", "2a", 0.113, 0.0521, 0.5392], ["H", "2a", 0.1334, 0.422, 0.9041], ["H", "2a", 0.1806, 0.3694, 0.6455], ["H", "2a", 0.2086, 0.1545, 0.0198], ["H", "2a", 0.2262, 0.883, 0.7409], ["H", "2a", 0.3939, 0.8631, 0.9221], ["H", "2a", 0.4628, 0.2813, 0.463], ["Br", "2a", 0.37, 0.6095, 0.2083]], "relaxed_in": "r²SCAN+rVV10", "starting_structure": "a measured one from the Crystallography Open Database"}, "values": {"refractive_index_at_long_wavelengths": 1.82, "electronic_permittivity": 3.3, "refractive_index_at_589_nm": 1.87, "refractive_index_at_589_nm_by_polarisation": {"nearly perpendicular to the bc plane": 1.75, "at 3° from c": 1.87, "along b": 1.98}, "birefringence_at_long_wavelengths": 0.193, "birefringence_at_589_nm": 0.225, "abbe_number": 22, "onset_of_direct_absorption_at_1_per_μm_eV": 4.62, "onset_above_band_gap_eV": 0.3, "onset_of_direct_absorption_at_10_per_μm_eV": 4.63, "direct_absorption_at_589_nm_per_μm": 0, "efficiency_of_an_ideal_solar_cell_0.5_μm_thick_by_direct_absorption_percent": 0.0}, "ground_state": {"method": "r²SCAN+rVV10", "program": "dft", "energy_above_hull_meV_per_atom": 122, "magnetic_order": "none"}, "notes_on_the_results": {"notes": ["Every transition is moved up by 0.75 eV, which makes the least direct gap 4.62 eV, as in HSE06. The band gap in HSE06 is 4.32 eV, and without phonons nothing is absorbed between the two.", "The transition across r²SCAN+rVV10's least direct gap, at the zone-boundary point k = (0.5, 0.5, 0), is allowed: its Kane energy 2|p|²/m is 2.10 eV, as a mean over polarisations. Several states lie at each end, and the Kane energy is summed over those at one end.", "The polarisations' onsets lie close together: their spread, from where one reaches 1 per μm to where all do, is 0.06 eV.", "Up to 12 eV, the mean ε₂, smoothed by 0.1 eV, has 5 peaks, of which the lowest in energy and the most prominent are 4.9 at 5.1 eV, 4.5 at 5.8 eV, 1.7 at 7.7 eV and 2.4 at 9.6 eV.", "The remaining notes are on the crystal's structure and ground state.", "Its volume ends 7% smaller than in the measured structure from which it began. The calculation leaves out thermal and zero-point expansion."]}, "run_times": {"this_property": ["HSE06 single point with band energies (30 atoms, 20 k-points, bands at 9 k-points): 24 s on 16 vCPUs (AMD EPYC).", "r²SCAN+rVV10 single point with independent-particle optics (30 atoms, 60 k-points, 30-point k-mesh for the optics, 117 bands, k·p interpolation between the k-points): 20 s on 16 vCPUs (AMD EPYC).", "r²SCAN+rVV10 single point with independent-particle optics (30 atoms, 60 k-points, 1 k-point for the optics, 47 empty bands): 18 s on 16 vCPUs (AMD EPYC).", "Together these used 17 vCPU-minutes."]}}